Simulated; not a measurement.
{"formula": "C12H14O16Zn3", "space_group": "P-1", "property": "band gap under pressure", "method": {"name": "r²SCAN+rVV10, from cells of slightly less and more volume with the shape and atoms relaxed, at 0 K", "program": "dft", "known_error": "In our tests of r²SCAN on nine mostly stiff crystals without moments, the gap's dE/d ln V was on average 1.0 eV from the measured one and its dE/dP 7 meV per GPa, though a soft crystal's error per GPa can be many times that."}, "notes": ["The remaining notes are on the crystal's structure and ground state.", "The gap in r²SCAN+rVV10 is typically 20 to 30% too narrow, by our tests."], "caution": "Some of these results are doubtful; see the notes after them.", "structure": {"cell": {"a": 6.369, "b": 6.989, "c": 9.673, "alpha": 84.36, "beta": 77.54, "gamma": 79.83}, "sites": [["Zn", "1a", 0, 0, 0], ["Zn", "2i", 0.4464, 0.7684, 0.3392], ["H", "2i", 0.0639, 0.4574, 0.7357], ["H", "2i", 0.1169, 0.408, 0.3618], ["H", "2i", 0.2093, 0.5092, 0.056], ["H", "2i", 0.2124, 0.7672, 0.8141], ["H", "2i", 0.2748, 0.0504, 0.6134], ["H", "2i", 0.3338, 0.1841, 0.4793], ["H", "2i", 0.4071, 0.3389, 0.1186], ["C", "2i", 0.0076, 0.6058, 0.6964], ["C", "2i", 0.0832, 0.2657, 0.1785], ["C", "2i", 0.1734, 0.0573, 0.2294], ["C", "2i", 0.1972, 0.6792, 0.5956], ["C", "2i", 0.2617, 0.353, 0.073], ["C", "2i", 0.3304, 0.2684, 0.9289], ["O", "2i", 0.0898, 0.7441, 0.8939], ["O", "2i", 0.133, 0.9148, 0.177], ["O", "2i", 0.2516, 0.6178, 0.4719], ["O", "2i", 0.2839, 0.1089, 0.9049], ["O", "2i", 0.2951, 0.7971, 0.6381], ["O", "2i", 0.2917, 0.0408, 0.3215], ["O", "2i", 0.3022, 0.1833, 0.5825], ["O", "2i", 0.4416, 0.3691, 0.8333]], "relaxed_in": "r²SCAN+rVV10", "starting_structure": "a measured one from the Crystallography Open Database"}, "values": {"gap_slope_with_pressure_meV_per_GPa": null, "gap_slope_with_log_volume_eV": null, "least_direct_gap_slope_with_log_volume_eV": null, "hydrostatic_bulk_modulus_GPa": null}, "ground_state": {"method": "r²SCAN+rVV10", "program": "dft", "energy_above_hull_meV_per_atom": 123, "band_gap_eV": 5.07, "magnetic_order": "none"}, "notes_on_the_results": {"notes": ["Under pressure the structure rearranges, with atoms moving by up to 0.13 Å, so the numbers that follow may be far off, and don't count as results. With 2% less and more volume (steps of 0.02 in ln V), and the shape and atoms relaxed, the pressure changes by +0.30 and −0.30 GPa, which is a bulk modulus of 14.9 GPa. Each 1% of volume changes a by 0.72%, b by 0.35% and c by −0.12%, and the angles too. The r²SCAN+rVV10 gap changes by −5 meV when squeezed and by +7 meV when stretched, so dE/d ln V is 0.32 eV and dE/dP is −21.3 meV per GPa. The least direct gap changes by −2 meV when squeezed and by +3 meV when stretched, so its dE/d ln V is 0.12 eV and its dE/dP is −7.9 meV per GPa.", "The remaining notes are on the crystal's structure and ground state.", "Its volume ends 6% smaller than in the measured structure from which it began. The calculation leaves out thermal and zero-point expansion."]}, "run_times": {"this_property": ["r²SCAN+rVV10 relaxation in a fixed cell, 11 runs (45 atoms, 108 k-points): from 24 s (1 step) to 83 s (10 steps) on 16 vCPUs (AMD EPYC), summing to 12 min.", "r²SCAN+rVV10 single point with band energies, 3 runs (45 atoms, bands at 81 k-points): from 18 s (30 k-points) to 20 s (24 k-points) on 16 vCPUs (AMD EPYC), summing to 58 s.", "Together these used 3.4 vCPU-hours."]}}